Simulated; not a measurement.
{"fragment": "cyclo[CH(O)CHCHCHCHCH]", "formula": "C6H6O", "face": "Ir(111)", "about": "Part of a network of reactions for the thermal atomic layer deposition of Ir on itself. The slab was cut from the crystal at rev-vdW-DF2's lattice (a = 3.859 Å), and is 11.1 Å thick, with its lowest 67% of atoms held. In rev-vdW-DF2's tests of this slab with Cl, CO and an adatom, a finer k-mesh than the energies' moved an energy of adsorption by up to 0.02 eV (1.0%), a wider cell (where the site was the same) by 0.05 eV (2.3%), and more held layers by 0.06 eV (2.9%), where the percentages are of those energies' mean size.", "method": "Plane-wave PAW DFT. rev-vdW-DF2 made the structures and vibrations, from starts that learned potentials proposed, and r²SCAN+rVV10, optB88-vdW and RPBE are single points on those structures. optB88-vdW is close kin to rev-vdW-DF2, so their agreement shows little, and RPBE has no dispersion, so it binds large fragments too weakly. A star marks what is adsorbed. Each fragment is alone in its cell on a clean face, where a film that grows is crowded and rough. Energies are electronic, with no zero-point energy unless they say so. The slab is Ir96, with its lowest 64 atoms held, in a cell of 1.03 nm² by 27.5 Å, with a dipole correction. Its k-mesh is 2×2 shifted for structures and 3×3 shifted for energies, which are extrapolated from a Gaussian smearing of 0.2 eV. Each energy had a search for lower electronic states. rev-vdW-DF2's also tested for a magnet, and the other methods have spin only where it found one. Free molecules and solids were relaxed in rev-vdW-DF2 too, in cells and meshes of their own, and each method has one cutoff for them and the slab. Atoms count as bonded within 1.22 times the sum of their covalent radii plus 0.1 Å, and hollows of different stacking aren't told apart. Wavenumbers are with the slab held still, so by the reduced mass the stretch of a bond to one of its atoms is too low, by up to about half where that atom is much the lighter.", "search": "The learned potential PET-MAD relaxed 112 starts, which were made by docking it at random sites. It then tried 96 changes to the lowest. Another learned potential relaxed 144 more starts. DFT relaxed 2 of the proposed structures.", "known_errors": ["Against 9 binding energies of H, O and small molecules on Ru, Rh and Ir, derived from measurements, the mean absolute error was 0.33 eV (29% of the mean size) in rev-vdW-DF2, 0.49 (43%) in r²SCAN+rVV10, 0.33 (29%) in optB88-vdW and 0.29 (25%) in RPBE. In rev-vdW-DF2, all of them were too strong. RPBE's error is mostly that of NH₃ and two alkanes, which it binds too weakly or not at all. In rev-vdW-DF2, 7 differences between them of over 0.2 eV (0.61 on average) were 25% off, and 100% had the right sign. So rev-vdW-DF2 missed our pass mark (0.2 eV and 25%, with differences under 50% off and 85% right in sign). Trends between faces are barely tested. No measured case had a halogen, a precursor or a large ligand, or was on Mo or a compound.", "A random 75 early fragments were searched again, about three times as hard and from another seed. In rev-vdW-DF2 that found a state over 0.1 eV lower (3% of a mean formation energy) in 6 of them, by at most 0.8 eV. The larger ones among them had had about 50 to 65 starts on PET-MAD, where later ones have 112."], "first_starts_that_became_something_else_on_PET-MAD": {"cyclo[C(O)CHCHCHCHCH]* + H*": 17, "CHCHCHCHCHCHO*": 9, "cyclo[CCHCH(O)CHCHCH]* + H*": 4, "[CH]1[CH][CH][CH]2[O][CH]2[CH]1*": 4, "others": 10}, "formation_energy_eV": {"reaction": "H2O(g) + 6 CH4(g) → cyclo[CH(O)CHCHCHCHCH]* + 10 H2(g)", "rev-vdW-DF2": 5.02, "r²SCAN+rVV10": 5.49, "optB88-vdW": 5.11, "RPBE": 7.78, "range": "2.76 eV, 47% of their mean size (0.47 eV without RPBE)", "signs": "agree"}, "in_rev-vdW-DF2": {"bonded": "O to 1 Ir; C to 1 Ir (×5)", "bonds_to_the_slab_Å": {"O1–Ir(s)": [1.99], "C4–Ir(s)": [2.16], "C6–Ir(s)": [2.27], "C8–Ir(s)": [2.15], "C10–Ir(s)": [2.26], "C12–Ir(s)": [2.16]}, "own_bonds_Å": {"O1–C2": 1.41, "C2–C4": 1.52, "C4–C6": 1.43, "C6–C8": 1.47, "C8–C10": 1.47, "C2–C12": 1.52, "C10–C12": 1.43}, "bader_charge_e": -0.46, "bader_charges_e": {"O1": -0.92, "C2": 0.56, "C4": -0.08, "C6": -0.08, "C8": -0.07, "C10": -0.08, "C12": -0.08}, "work_function_eV": {"clean": 5.75, "with_it": 4.68}, "d_band_centre_of_the_bonded_atoms_when_clean_eV": -2.13, "largest_move_of_a_slab_atom_Å": 0.18, "wavenumbers_cm-1": "130 136 152 339 343 398 403 468 479 485 534 588 680 788 837 858 865 872 914 928 959 992 1019 1057 1120 1124 1252 1265 1283 1341 1342 1366 1416 2832 3005 3009 3022 3036 3037", "poses_and_their_eV_above_it_on_the_structures_mesh": [["O to 1 Ir; C to 1 Ir (×5)", 0.0], ["O to 1 Ir; C to 1 Ir (×5)", 0.04]], "structure_Å": "O1 0.00 0.00 2.05; C2 -1.11 0.64 2.64; H3 -0.95 0.56 3.74; C4 -2.40 -0.06 2.28; H5 -2.46 -1.09 2.65; C6 -3.62 0.67 2.18; H7 -4.56 0.16 2.43; C8 -3.68 2.14 2.12; H9 -4.48 2.61 2.69; C10 -2.37 2.82 2.18; H11 -2.39 3.89 2.43; C12 -1.13 2.12 2.28; H13 -0.26 2.68 2.65; Ir(s) -0.02 0.02 0.06; Ir(s) -2.83 -0.01 0.17; Ir(s) -4.19 2.43 0.05; Ir(s) -1.40 2.46 0.17"}, "run_times": ["a search for a fragment's poses with the learned potential PET-MAD (109 atoms): 809 s on 16 vCPUs (AMD EPYC).", "relaxations with a learned potential, and not DFT (109 atoms): 14 s on one shared H100.", "rev-vdW-DF2 relaxation of a slab, 3 runs (96 to 109 atoms): 58 to 287 s each on 16 vCPUs (AMD EPYC).", "rev-vdW-DF2 single point on a slab, with a search for lower electronic states, 3 runs (96 to 109 atoms): 30 to 714 s each on 16 vCPUs (AMD EPYC).", "r²SCAN+rVV10 single point on a slab, with a search for lower electronic states, 2 runs (96 to 109 atoms): 206 to 392 s each on 16 vCPUs (AMD EPYC).", "optB88-vdW single point on a slab, with a search for lower electronic states, 2 runs (96 to 109 atoms): 52 to 121 s each on 16 vCPUs (AMD EPYC).", "RPBE single point on a slab, with a search for lower electronic states, 2 runs (96 to 109 atoms): 39 to 90 s each on 16 vCPUs (AMD EPYC).", "rev-vdW-DF2 force constants of an adsorbate by finite differences in the DFT code, 3 runs (109 atoms): 702 to 897 s each on 16 vCPUs (AMD EPYC)."]}